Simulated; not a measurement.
{"formula": "RbLiZn2O3", "space_group": "P4_2/mnm", "property": "elastic stiffness", "method": {"name": "r²SCAN, from the stresses under strains of about 1% with the atoms relaxed, at 0 K", "program": "dft", "known_error": "In our tests of r²SCAN on semiconductors and insulators without moments, the bulk modulus was typically 6% from the measured one (167 crystals), and the shear modulus 4%, mostly too high (57)."}, "notes": ["The constants are the independent ones, in Voigt's notation, with x along a and y in the plane of a and b.", "The first three moduli are a polycrystal's, as Hill's means of Reuss's and Voigt's bounds, and they give the sound speeds and the Debye temperature. The hydrostatic bulk modulus is a single crystal's, in the limit of zero pressure. The minimum conductivity is Cahill's estimate of what vibrations alone would carry in the same solid fully disordered, at high temperature, and isn't the crystal's.", "An elastically stable crystal can still have unstable vibrations.", "The remaining notes are on the crystal's structure and ground state.", "The gap in r²SCAN is typically 20 to 30% too narrow, by our tests."], "values": {"bulk_modulus_GPa": 82.3, "shear_modulus_GPa": 37.7, "young_modulus_GPa": 98.1, "poisson_ratio": 0.3, "elastically_stable": true, "elastic_constants_GPa": {"C11": 123, "C12": 63.2, "C13": 53.7, "C33": 156, "C44": 37.2, "C66": 39.1}, "density_g_per_cm3": 4.96, "hydrostatic_bulk_modulus_GPa": 82.1, "bulk_modulus_bounds_GPa": [82.1, 82.6], "shear_modulus_bounds_GPa": [37.3, 38.1], "universal_anisotropy_index": 0.12, "bulk_over_shear_modulus": 2.18, "young_moduli_along_x_y_z_GPa": [85.4, 85.4, 125], "linear_compressibilities_along_x_y_z_per_TPa": [4.39, 4.39, 3.38], "longitudinal_sound_speed_km_per_s": 5.17, "transverse_sound_speed_km_per_s": 2.76, "mean_sound_speed_km_per_s": 3.08, "debye_temperature_K": 390, "minimum_lattice_thermal_conductivity_W_per_m_K": 1.1}, "structure": {"cell": {"a": 10.308, "c": 3.419}, "sites": [["Rb", "4f", 0.1095, 0.1095, 0], ["Li", "4g", 0.2015, 0.7985, 0], ["Zn", "8i", 0.1718, 0.4271, 0], ["O", "4f", 0.3583, 0.3583, 0], ["O", "8i", 0.1545, 0.6143, 0]], "relaxed_in": "r²SCAN", "starting_structure": "a measured one from the Crystallography Open Database"}, "ground_state": {"method": "r²SCAN", "program": "dft", "energy_above_hull_meV_per_atom": 0, "magnetic_order": "none"}, "run_times": {"this_property": ["r²SCAN relaxation in a fixed cell for the elastic constants, 5 runs (28 atoms, 81 k-points): from 37 s (1 step) to 86 s (5 steps) on 4 vCPUs, summing to 4.6 min."]}}